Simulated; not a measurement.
{"material": "amorphous SiO₂/largely crystalline HfO₂ with an oxide layer of 50% Tb and 50% Zr", "family": "dipole layers between amorphous silica and largely crystalline hafnia", "design": {"dopant": "Zr", "codopant": "Tb", "share": 50}, "added_cations_1e14_per_cm2": {"Tb": 3.63, "Zr": 3.63}, "method": "Learned potentials made this structure. NEP89 quenched the two films, and PET-MAD relaxed them, and then, with every mass set to 25 u, melted the middle of the stack at 5000 K, held it at 3200 K for 4.5 ps, cooled it to 1400 K in 9 ps and then to 100 K, and relaxed it. r²SCAN in our DFT code at 500 eV (PAW, Γ point, dipole correction) then relaxed it for up to 12 steps, towards 0.12 eV/Å. Atoms tagged 0 stayed where the potentials put them, and those tagged 2 moved as one body. The undoped stacks' and crystalline oxides' values were calculated beforehand in our DFT code, with the same PAW files. A threshold shift is the vacuum step of a blank, which is the same stack with a layer of HfO₂, less this stack's. The learned potential is poor for open 4f shells, so it melted Y in place of Tb, and only the DFT relaxation tells the two apart. There Tb is trivalent, with its 4f electrons held in the core, so their levels are left out of the gap.", "check_against_measurements": "This method missed its check: for six elements, differences between mean shifts were 0.32 V off, where 0.25 was allowed and predicting no change gives 0.44. That supports a large change's direction, and not its size. The other quantities are unchecked. No measured shift was compared for Tb. No measured shift was compared for Zr.", "limits": "There is no silicon channel, gate metal or fixed charge, and the layer was put at the interface by hand. The potentials have no explicit long-range electrostatics. PET-MAD's energies favour large dipoles more than r²SCAN's do, so it probably exaggerates differences between layers. The slab's free faces can set its gap. The melt's height is fixed by an assumed volume for each oxide, which the added thickness mostly repeats.", "note": "This is one small glass. Its step scatters from glass to glass by 0.6 to 1.2 V, depending on the layer, so only the mean of many is a prediction. A state's shares are as our DFT code divides it among the atoms, and another division would give other shares.", "caution": "Some of these results are doubtful; see the notes after them.", "zero_of_the_shifts": "The blank only adds HfO₂ to HfO₂, which should shift nothing, yet its vacuum step lies 0.26 ± 0.05 V from that of the stack with no layer, for an unknown cause. So the zero of these shifts is unsure by about that much, and those from the blank were mostly more negative than the measured ones.", "threshold_shift_of_all_cells_V": {"mean": -0.348, "standard_error": 0.06, "cells": 125, "mean_from_the_stack_with_no_layer": -0.085}, "r2SCAN": {"vacuum_step_hafnia_less_silica_eV": -1.107, "slab_gap_eV": 4.458, "highest_filled_state_shares": {"O": 0.95, "Si": 0.0, "Hf": 0.04, "Tb": 0.0, "Zr": 0.0}, "lowest_empty_state_shares": {"O": 0.41, "Si": 0.01, "Hf": 0.32, "Tb": 0.02, "Zr": 0.23}, "threshold_shift_V": -0.817, "largest_force_left_eV_per_angstrom": 0.153, "dopants": {"Tb": {"effective_coordination_number": 4.8, "oxygen_bond_angstrom": 2.254, "share_of_its_oxygens_on_Si": 0.61, "share_of_its_oxygens_on_Hf": 0.44}, "Zr": {"effective_coordination_number": 5.08, "oxygen_bond_angstrom": 2.054, "share_of_its_oxygens_on_Si": 0.32, "share_of_its_oxygens_on_Hf": 0.63}}, "Si_O_Si_bridges": 40, "oxygens_on_one_Si": 16, "O_O_bonds": 0}, "structure_from_the_learned_potentials": {"cell_angstrom": [10.5, 10.5, 29.0], "elements": "O O O O O Si O Si O O O O Si O Si O Si O Si O O O O Si O Si Si Si O Si O O O Si O Si Si O Si Si O O Si O O Si O Si O O O O O O O Si Si O O O O Si O O O O O O Si O O Si O O O O Hf O Hf Hf Hf Hf O O O O O O O Hf O O O O O O Hf O Hf Hf O O O O O O Hf O O O O Hf O Hf O O O Hf O Hf O O O O Hf O O O O O Hf Hf Hf O O Hf Hf O O Hf O Hf Hf Hf O O O Tb Zr O Tb Zr O O Zr O O Tb Tb O O O O O O Zr", "tags": "1110100010101001100111111110100100011111110100100011001110100000010000101121112222212122212111212212111121221121212122222211221222121111121121121111111111111111111111", "positions_angstrom": [[4.487, 2.094, 10.026], [2.386, 7.859, 9.988], [5.92, 7.944, 11.573], [7.817, 4.798, 7.977], [3.734, 1.634, 13.914], [1.522, 1.25, 6.226], [5.402, 3.393, 7.72], [4.64, 0.647, 6.357], [2.006, 9.509, 14.813], [2.52, 8.545, 5.406], [3.724, 4.756, 9.689], [1.077, 5.396, 6.707], [4.482, 0.571, 9.459], [9.558, 6.74, 7.938], [8.636, 4.002, 6.82], [9.246, 1.223, 9.284], [2.656, 7.748, 11.62], [3.071, 0.876, 6.112], [10.462, 2.067, 8.579], [3.613, 9.032, 12.024], [1.433, 7.603, 12.629], [7.713, 6.695, 9.877], [6.129, 4.319, 10.725], [0.253, 3.894, 15.807], [4.811, 9.188, 15.51], [9.887, 10.33, 12.861], [5.198, 9.308, 11.888], [1.106, 8.886, 6.123], [0.031, 2.698, 14.538], [4.436, 5.568, 5.725], [0.708, 10.421, 5.663], [0.65, 2.867, 9.825], [4.964, 9.688, 5.723], [10.241, 6.297, 6.518], [1.336, 2.779, 5.62], [8.984, 9.408, 15.702], [3.094, 4.884, 11.183], [7.443, 9.146, 15.257], [5.194, 3.08, 11.142], [6.074, 9.902, 14.873], [1.492, 4.749, 11.316], [9.647, 5.017, 9.942], [2.011, 4.146, 6.253], [9.75, 3.496, 12.089], [1.316, 8.785, 7.75], [4.153, 4.334, 8.204], [3.931, 3.729, 11.997], [5.995, 3.208, 6.195], [0.04, 7.7, 5.74], [4.352, 5.691, 7.345], [0.846, 0.489, 12.833], [9.6, 8.0, 16.322], [7.597, 3.036, 6.09], [9.241, 5.176, 5.851], [3.113, 10.223, 9.337], [0.11, 4.044, 10.792], [9.25, 2.745, 13.467], [9.753, 3.099, 7.561], [9.783, 9.374, 14.211], [5.626, 4.54, 5.331], [3.855, 8.33, 7.645], [4.02, 8.399, 6.015], [4.667, 7.1, 5.279], [5.421, 1.825, 5.591], [1.115, 1.322, 7.771], [5.534, 10.301, 10.535], [2.792, 3.655, 7.606], [5.012, 0.698, 7.941], [2.661, 8.774, 8.667], [3.067, 4.83, 5.211], [5.878, 10.018, 13.201], [8.626, 5.834, 8.906], [2.351, 0.927, 16.409], [9.383, 3.122, 19.678], [2.306, 2.104, 23.788], [5.377, 4.007, 14.922], [4.129, 9.407, 19.756], [5.752, 0.395, 20.156], [7.556, 8.502, 23.361], [2.304, 5.915, 22.266], [0.555, 8.503, 23.364], [0.556, 3.251, 23.363], [7.556, 7.028, 21.973], [9.544, 8.392, 19.479], [0.555, 9.753, 21.779], [4.095, 8.082, 18.094], [0.556, 1.78, 21.973], [5.807, 7.357, 23.787], [0.556, 4.503, 21.781], [5.849, 6.869, 18.256], [9.303, 9.796, 23.734], [9.798, 5.173, 15.448], [0.551, 5.934, 18.205], [5.738, 6.28, 16.338], [9.304, 2.104, 23.787], [9.24, 0.35, 20.077], [4.056, 8.501, 23.364], [7.554, 1.779, 21.973], [7.597, 4.222, 19.586], [5.805, 5.915, 22.265], [5.804, 5.605, 19.936], [2.464, 0.421, 20.103], [2.296, 5.635, 20.156], [8.881, 1.195, 12.973], [2.305, 7.355, 23.789], [5.84, 8.345, 19.927], [5.804, 0.666, 22.263], [9.305, 7.355, 23.789], [7.45, 2.828, 18.013], [2.341, 8.32, 20.088], [4.053, 4.501, 21.782], [0.661, 9.694, 19.634], [7.555, 9.752, 21.777], [2.31, 7.004, 18.517], [4.053, 9.751, 21.78], [5.807, 3.099, 19.951], [2.303, 9.796, 23.737], [2.305, 0.666, 22.264], [0.556, 7.03, 21.974], [9.305, 0.667, 22.262], [5.805, 2.106, 23.788], [5.805, 4.547, 23.739], [1.848, 4.166, 15.719], [9.239, 5.678, 20.084], [7.555, 3.251, 23.364], [4.056, 1.779, 21.974], [2.502, 7.134, 16.149], [4.055, 7.028, 21.977], [7.553, 4.502, 21.78], [2.302, 4.546, 23.74], [5.63, 2.298, 14.058], [9.306, 5.916, 22.264], [7.604, 9.449, 19.645], [7.718, 5.53, 17.98], [6.139, 2.119, 12.058], [2.491, 1.553, 18.331], [4.022, 4.218, 19.643], [9.305, 4.545, 23.737], [0.586, 0.876, 18.487], [9.185, 1.552, 18.123], [5.806, 9.797, 23.736], [0.451, 4.413, 19.645], [9.208, 6.928, 18.139], [4.055, 3.251, 23.365], [7.424, 0.319, 18.219], [9.33, 0.267, 16.456], [4.112, 0.178, 18.106], [7.942, 0.688, 10.837], [3.092, 9.307, 16.511], [4.158, 2.833, 18.025], [7.404, 5.19, 15.211], [5.836, 1.642, 18.511], [7.426, 5.987, 13.221], [7.868, 3.23, 14.135], [6.687, 6.144, 11.481], [3.549, 6.335, 11.763], [1.474, 8.867, 17.868], [3.798, 5.194, 15.972], [0.848, 7.588, 14.709], [3.839, 5.548, 18.134], [9.187, 9.676, 11.587], [6.185, 0.952, 15.376], [7.476, 8.065, 18.08], [2.115, 3.209, 19.491], [10.324, 3.141, 17.194], [1.965, 1.038, 14.429]]}, "structure_after_r2SCAN": {"cell_angstrom": [10.5, 10.5, 29.0], "elements": "O O O O O Si O Si O O O O Si O Si O Si O Si O O O O Si O Si Si Si O Si O O O Si O Si Si O Si Si O O Si O O Si O Si O O O O O O O Si Si O O O O Si O O O O O O Si O O Si O O O O Hf O Hf Hf Hf Hf O O O O O O O Hf O O O O O O Hf O Hf Hf O O O O O O Hf O O O O Hf O Hf O O O Hf O Hf O O O O Hf O O O O O Hf Hf Hf O O Hf Hf O O Hf O Hf Hf Hf O O O Tb Zr O Tb Zr O O Zr O O Tb Tb O O O O O O Zr", "tags": "1110100010101001100111111110100100011111110100100011001110100000010000101121112222212122212111212212111121221121212122222211221222121111121121121111111111111111111111", "positions_angstrom": [[4.388, 2.08, 9.994], [2.51, 7.774, 9.916], [5.978, 7.944, 11.624], [7.817, 4.798, 7.977], [3.877, 1.391, 13.484], [1.522, 1.25, 6.226], [5.402, 3.393, 7.72], [4.64, 0.647, 6.357], [2.097, 9.262, 14.306], [2.52, 8.545, 5.406], [3.666, 4.776, 9.664], [1.077, 5.396, 6.707], [4.416, 0.568, 9.424], [9.558, 6.74, 7.938], [8.636, 4.002, 6.82], [9.251, 1.207, 9.218], [2.707, 7.699, 11.537], [3.071, 0.876, 6.112], [10.462, 2.067, 8.579], [3.64, 8.992, 11.978], [1.357, 7.504, 12.328], [7.667, 6.698, 9.822], [6.08, 4.311, 10.517], [0.481, 3.731, 15.37], [4.935, 8.854, 15.015], [9.997, 10.06, 12.406], [5.216, 9.302, 11.81], [1.106, 8.886, 6.123], [0.185, 2.432, 14.245], [4.436, 5.568, 5.725], [0.708, 10.421, 5.663], [0.679, 2.882, 9.782], [4.964, 9.688, 5.723], [10.241, 6.297, 6.518], [1.336, 2.779, 5.62], [9.164, 9.252, 15.232], [3.107, 4.849, 11.176], [7.596, 9.059, 14.879], [5.212, 3.064, 11.023], [6.178, 9.746, 14.653], [1.508, 4.702, 11.342], [9.655, 5.038, 9.943], [2.011, 4.146, 6.253], [9.749, 3.401, 11.979], [1.316, 8.785, 7.75], [4.153, 4.334, 8.204], [3.997, 3.716, 11.955], [5.995, 3.208, 6.195], [0.04, 7.7, 5.74], [4.352, 5.691, 7.345], [0.947, 0.227, 12.274], [9.722, 7.841, 15.882], [7.597, 3.036, 6.09], [9.241, 5.176, 5.851], [3.045, 10.234, 9.322], [0.121, 4.037, 10.756], [9.35, 2.465, 13.249], [9.753, 3.099, 7.561], [9.914, 9.116, 13.751], [5.626, 4.54, 5.331], [3.855, 8.33, 7.645], [4.02, 8.399, 6.015], [4.667, 7.1, 5.279], [5.421, 1.825, 5.591], [1.115, 1.322, 7.771], [5.475, 10.247, 10.433], [2.792, 3.655, 7.606], [5.012, 0.698, 7.941], [2.661, 8.774, 8.667], [3.067, 4.83, 5.211], [6.005, 10.141, 13.007], [8.626, 5.834, 8.906], [2.426, 0.713, 15.851], [9.499, 2.895, 19.136], [2.466, 1.881, 23.162], [5.541, 3.73, 14.587], [4.277, 9.206, 19.15], [5.91, 0.182, 19.491], [7.716, 8.279, 22.735], [2.464, 5.692, 21.639], [0.716, 8.28, 22.737], [0.716, 3.028, 22.737], [7.716, 6.806, 21.347], [9.682, 8.198, 18.954], [0.715, 9.53, 21.152], [4.234, 7.861, 17.538], [0.716, 1.557, 21.347], [5.967, 7.134, 23.161], [0.716, 4.28, 21.154], [5.97, 6.669, 17.723], [9.464, 9.573, 23.108], [9.988, 4.975, 14.99], [0.702, 5.766, 17.591], [5.895, 6.13, 15.8], [9.465, 1.881, 23.16], [9.379, 0.152, 19.468], [4.216, 8.278, 22.738], [7.715, 1.556, 21.346], [7.733, 3.974, 18.978], [5.965, 5.692, 21.639], [5.965, 5.372, 19.356], [2.635, 0.198, 19.494], [2.442, 5.4, 19.53], [9.028, 0.953, 12.652], [2.465, 7.132, 23.163], [5.973, 8.125, 19.36], [5.964, 0.443, 21.636], [9.465, 7.132, 23.162], [7.646, 2.617, 17.34], [2.486, 8.106, 19.503], [4.213, 4.278, 21.156], [0.821, 9.47, 19.044], [7.715, 9.529, 21.151], [2.47, 6.773, 17.956], [4.214, 9.528, 21.154], [5.98, 2.858, 19.255], [2.463, 9.574, 23.111], [2.465, 0.443, 21.637], [0.716, 6.806, 21.348], [9.466, 0.444, 21.636], [5.965, 1.883, 23.162], [5.965, 4.324, 23.113], [2.023, 4.081, 15.121], [9.398, 5.455, 19.452], [7.715, 3.028, 22.737], [4.216, 1.556, 21.348], [2.64, 6.939, 15.644], [4.215, 6.805, 21.351], [7.713, 4.279, 21.154], [2.462, 4.323, 23.114], [5.766, 2.007, 13.808], [9.466, 5.693, 21.638], [7.731, 9.236, 19.065], [7.864, 5.294, 17.377], [6.256, 2.094, 11.809], [2.64, 1.348, 17.748], [4.187, 3.971, 19.03], [9.465, 4.322, 23.11], [0.743, 0.678, 17.944], [9.343, 1.324, 17.63], [5.966, 9.574, 23.11], [0.607, 4.147, 18.95], [9.345, 6.707, 17.668], [4.216, 3.028, 22.738], [7.624, 0.089, 17.619], [9.568, 0.133, 15.907], [4.229, -0.052, 17.478], [7.883, 0.533, 10.636], [3.174, 9.096, 15.967], [4.29, 2.603, 17.411], [7.553, 4.86, 14.981], [6.002, 1.393, 17.773], [7.524, 5.745, 12.998], [7.979, 2.829, 13.994], [6.632, 6.092, 11.388], [3.602, 6.292, 11.78], [1.594, 8.649, 17.296], [3.971, 5.074, 15.364], [0.836, 7.16, 14.389], [4.011, 5.325, 17.546], [9.166, 9.458, 11.194], [6.126, 0.741, 15.342], [7.618, 7.827, 17.554], [2.294, 2.981, 18.942], [10.688, 3.093, 16.861], [2.077, 0.742, 13.88]]}, "notes_on_the_results": {"known_limit": "Where our DFT code holds a lanthanide's 4f shell in the core, it uses pslibrary's PAW files with an added f projector. That projector was set by agreement with VASP, so a repeat in VASP isn't wholly independent. "}, "run_times": ["melt and quench of 2 cells with the learned potential PET-MAD, 64 runs (166 atoms): 2,493 to 5,575 s each on 4 vCPUs (AMD EPYC, Intel Xeon).", "r²SCAN relaxation in our DFT code, 127 runs (166 atoms): 112 to 939 s each on 16 vCPUs (AMD EPYC, Intel Xeon).", "HSE06 single point in our DFT code, 4 runs (166 atoms): 434 to 899 s each on 16 vCPUs (AMD EPYC, Intel Xeon)."]}